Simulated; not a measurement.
{"material": "amorphous Zr₅₇Hf₁₆Y₁₆Ti₁₁ oxide", "family": "amorphous high-κ oxides", "design": {"base": "Zr", "second": "Hf", "second_percent": 16, "third": "Ti", "third_percent": 11, "fourth": "Y", "fourth_percent": 16, "nitrogen": 0}, "nominal_atomic_percent": {"Hf": 5.48, "O": 65.75, "Ti": 3.77, "Y": 5.48, "Zr": 19.52}, "method": "One cell of this glass, which learned potentials quenched from the melt and DFT then relaxed. One cell's values scatter about the glass's. Springs kept the hot anions from pairing. So fast a quench leaves more disorder than a real glass has, and the composition may really crystallise or unmix. VASP then calculated the cells in r²SCAN+rVV10 at one k-point, without spin. A cell counts as relaxed if no force is over 0.15 eV/Å. A learned potential proposes how the ions follow a strain or a field, and directions in which it slides are pinned. That can leave one cell's modulus a fifth too high. The moduli are Voigt's averages, an upper bound. Neighbours are counted within 1.32 times the cation's usual distance to its three nearest anions, and their means are over the cations. The mean bond length averages each kind of bond's median. The formation energy is from the elements' crystals and molecules, whose runs had their own cutoff and k-meshes, with no correction. The electrons' responses are plain r²SCAN's. The spectrum is of independent electrons on a finer mesh, with the empty bands raised by HSE06's shift. Tauc's line is fitted where α is 30,000 to 200,000 per cm, and no gap is given where it ends well below the cells' lowest transitions. The index is at 633 nm, from ε∞ in a finite field, with that spectrum's dispersion.", "check_against_measurements": {"summary": "Against measurements on dense films and bulk glasses of oxides and oxynitrides, this method's mean error, and its root-mean-square error in a change, were: density 1% low and 5% (45 cases); Young's modulus 18% low and 21% (29 cases); index 1% high and 3% (34 cases); dielectric constant κ 3% low and 37% (76 cases); Tauc gap 13% low and 23% (31 cases, and 1 with no value). Over amorphous materials of all sorts, they were 1% high and 2% for 50 bond lengths, and 1% high and 13% for 53 coordination numbers. No formation energy or thermal conductivity was compared.", "properties": {"density": {"bar": "met", "least_change_taken_as_resolved": "12%"}, "Young's modulus": {"bar": "missed, with an error in a change of 21% (23% among films), against a bar of 11% and 64% for predicting no change", "least_change_taken_as_resolved": "26%"}, "refractive index": {"bar": "missed, with an error in a change of 4.1% among films, against a bar of 3.5% and 19% for predicting no change", "least_change_taken_as_resolved": "7%"}, "dielectric constant κ": {"bar": "missed, with an error in a change of 37% (45% among films), against a bar of 15% and 90% for predicting no change", "least_change_taken_as_resolved": "57%"}, "Tauc gap": {"bar": "missed, with an error in a change of 23%, against a bar of 9% and 39% for predicting no change", "least_change_taken_as_resolved": "26%"}, "mean bond length": {"bar": "missed, with an error in a change of 2.7% among films, against a bar of 2% and 22% for predicting no change", "least_change_taken_as_resolved": "4%"}, "mean coordination number": {"bar": "missed, with an error in a change of 13% (15% among films), against a bar of 10% and 69% for predicting no change", "least_change_taken_as_resolved": "17%"}}}, "known_limit": "In the comparison with measurements, five of nine films with much La or Zr had a calculated κ of 1.6 to 1.8 times the measured one, though two of LaLuO₃ had a third too little. So a rise in κ that comes from adding either may not be real.", "atoms_in_the_cell": {"Hf": 5, "O": 65, "Ti": 4, "Y": 6, "Zr": 19}, "density_g_per_cm3": 6.166, "youngs_modulus_gpa": 136.124, "mean_coordination": 6.765, "mean_bond_length_angstrom": 2.157, "formation_energy_ev_per_atom": -3.695, "static_dielectric_constant": 27.346, "refractive_index": 2.212, "tauc_gap_ev": 4.506, "bulk_modulus_gpa": 125.658, "shear_modulus_gpa": 51.583, "electronic_dielectric_constant": 4.721, "hse06_gap_between_levels_at_gamma_ev": 4.582, "failures": [], "structure_from_the_learned_potential": {"cubic_cell_side_angstrom": 10.582, "positions_angstrom": {"Hf": [[1.424, 10.454, 5.149], [3.426, 9.648, 10.274], [9.789, 9.231, 3.003], [4.709, 10.085, 5.14], [2.16, 2.812, 6.748]], "O": [[6.361, 9.986, 3.889], [3.126, 10.411, 3.849], [4.114, 6.749, 7.062], [2.416, 6.605, 5.079], [8.314, 10.313, 2.064], [10.137, 1.121, 8.695], [6.116, 1.415, 2.085], [2.04, 6.264, 2.502], [3.013, 4.851, 0.072], [10.25, 1.586, 5.826], [4.996, 1.668, 4.46], [0.073, 6.908, 6.143], [8.508, 2.778, 3.484], [4.867, 8.722, 9.107], [5.309, 3.653, 10.23], [4.547, 5.86, 3.072], [7.871, 6.534, 6.975], [8.664, 8.613, 4.757], [4.784, 6.723, 0.745], [5.155, 0.752, 6.857], [2.071, 1.876, 4.895], [3.74, 3.019, 8.058], [1.9, 0.827, 7.176], [0.991, 3.559, 8.224], [6.874, 9.929, 10.58], [5.904, 8.937, 6.482], [4.757, 9.265, 1.304], [7.344, 2.452, 5.848], [0.895, 8.657, 4.09], [0.435, 9.361, 6.667], [2.91, 0.86, 1.458], [9.53, 1.72, 0.569], [3.71, 3.923, 5.79], [1.848, 0.402, 9.899], [0.035, 9.703, 1.077], [7.332, 8.407, 8.55], [0.242, 0.464, 3.402], [6.029, 6.516, 5.532], [9.686, 6.28, 8.668], [6.251, 4.379, 7.338], [7.382, 1.354, 8.847], [10.54, 4.783, 3.091], [1.759, 6.167, 8.2], [2.421, 8.216, 0.736], [4.655, 8.167, 4.088], [6.667, 3.938, 2.03], [9.023, 3.767, 8.02], [8.246, 10.249, 7.062], [4.721, 0.674, 9.701], [10.093, 8.928, 8.947], [9.399, 4.425, 5.526], [3.011, 9.33, 6.06], [3.633, 3.426, 2.07], [6.878, 8.076, 2.11], [8.307, 3.986, 10.429], [7.846, 6.542, 0.132], [1.258, 2.68, 2.714], [9.924, 7.287, 2.454], [2.119, 8.788, 8.714], [0.093, 5.069, 0.354], [5.906, 4.027, 4.574], [7.813, 5.992, 3.834], [1.142, 4.171, 5.62], [1.301, 2.752, 0.241], [5.932, 6.303, 9.012]], "Ti": [[6.723, 2.645, 3.483], [6.52, 10.108, 2.061], [0.957, 10.38, 8.351], [5.969, 7.332, 7.328]], "Y": [[3.971, 5.2, 8.699], [0.77, 7.261, 9.993], [3.385, 2.322, 10.193], [8.698, 5.394, 1.867], [6.896, 2.313, 0.197], [8.985, 10.315, 10.267]], "Zr": [[7.845, 5.407, 8.969], [1.575, 4.446, 1.588], [10.557, 5.061, 7.168], [0.603, 6.577, 3.992], [5.358, 2.763, 6.413], [2.052, 7.717, 6.827], [4.216, 5.742, 5.033], [7.49, 4.897, 5.567], [6.868, 7.841, 4.1], [6.298, 7.885, 10.547], [3.304, 1.786, 3.264], [4.905, 4.78, 1.338], [0.834, 0.981, 1.382], [9.098, 8.381, 7.112], [3.712, 7.672, 2.287], [6.132, 10.289, 8.367], [8.705, 1.604, 7.114], [10.154, 3.161, 9.807], [10.488, 2.953, 4.315]]}}, "structure_relaxed_by_dft": {"cubic_cell_side_angstrom": 10.574, "positions_angstrom": {"Hf": [[1.431, 10.443, 5.142], [3.43, 9.658, 10.263], [9.778, 9.228, 3.0], [4.717, 10.077, 5.137], [2.147, 2.79, 6.746]], "O": [[6.368, 9.973, 3.894], [3.132, 10.391, 3.828], [4.106, 6.755, 7.046], [2.411, 6.603, 5.059], [8.299, 10.306, 2.064], [10.13, 1.132, 8.7], [6.076, 1.408, 2.082], [2.024, 6.272, 2.477], [3.014, 4.865, 0.058], [10.267, 1.616, 5.847], [5.003, 1.662, 4.467], [0.082, 6.906, 6.132], [8.485, 2.783, 3.499], [4.868, 8.722, 9.095], [5.31, 3.668, 10.2], [4.517, 5.855, 3.064], [7.859, 6.519, 6.967], [8.66, 8.585, 4.749], [4.76, 6.743, 0.744], [5.159, 0.741, 6.859], [2.107, 1.855, 4.898], [3.732, 2.98, 8.051], [1.89, 0.805, 7.167], [0.993, 3.552, 8.225], [6.873, 9.925, 10.571], [5.913, 8.923, 6.468], [4.766, 9.265, 1.3], [7.348, 2.488, 5.881], [0.895, 8.651, 4.08], [0.444, 9.345, 6.663], [2.917, 0.852, 1.447], [9.537, 1.708, 0.587], [3.698, 3.932, 5.814], [1.842, 0.411, 9.895], [0.034, 9.692, 1.095], [7.335, 8.392, 8.545], [0.227, 0.471, 3.421], [6.024, 6.494, 5.524], [9.666, 6.314, 8.643], [6.22, 4.385, 7.339], [7.388, 1.354, 8.847], [10.539, 4.768, 3.072], [1.754, 6.157, 8.191], [2.409, 8.255, 0.756], [4.659, 8.159, 4.094], [6.642, 3.933, 2.02], [9.017, 3.78, 8.01], [8.253, 10.238, 7.058], [4.729, 0.682, 9.706], [10.103, 8.933, 8.953], [9.409, 4.457, 5.51], [3.02, 9.322, 6.047], [3.625, 3.422, 2.039], [6.873, 8.067, 2.104], [8.302, 3.97, 10.428], [7.819, 6.522, 0.136], [1.275, 2.667, 2.724], [9.902, 7.281, 2.445], [2.137, 8.789, 8.707], [0.097, 5.079, 0.336], [5.881, 4.019, 4.566], [7.797, 5.964, 3.823], [1.15, 4.159, 5.616], [1.305, 2.755, 0.249], [5.917, 6.307, 8.998]], "Ti": [[6.697, 2.659, 3.465], [6.5, 10.097, 2.061], [0.956, 10.359, 8.358], [5.963, 7.318, 7.315]], "Y": [[3.968, 5.175, 8.659], [0.786, 7.254, 10.008], [3.391, 2.327, 10.194], [8.691, 5.387, 1.86], [6.872, 2.305, 0.189], [8.985, 10.304, 10.277]], "Zr": [[7.837, 5.404, 8.957], [1.575, 4.444, 1.586], [10.561, 5.062, 7.169], [0.593, 6.573, 3.988], [5.348, 2.754, 6.419], [2.059, 7.711, 6.814], [4.207, 5.733, 5.029], [7.486, 4.872, 5.562], [6.863, 7.822, 4.096], [6.285, 7.88, 10.541], [3.319, 1.779, 3.249], [4.889, 4.802, 1.318], [0.838, 0.982, 1.394], [9.101, 8.352, 7.12], [3.692, 7.689, 2.299], [6.141, 10.273, 8.362], [8.707, 1.601, 7.126], [10.152, 3.153, 9.806], [10.475, 2.959, 4.314]]}}, "run_times": ["melt and quench on the learned potential PET-MAD-S 1.6 (with VASP's single points, to correct its pressure), 6 runs (97 to 102 atoms): 4,661 to 7,322 s each on 4 vCPUs (AMD EPYC, Intel Xeon).", "r²SCAN+rVV10 relaxation in VASP, 6 runs (97 to 102 atoms): 343 to 780 s each on 16 vCPUs (AMD EPYC, Intel Xeon).", "r²SCAN response to a field in VASP, 4 runs (97 to 102 atoms): 1,155 to 2,263 s each on 16 vCPUs (AMD EPYC, Intel Xeon).", "r²SCAN+rVV10 force constants in VASP, 4 runs (97 to 102 atoms): 573 to 798 s each on 16 vCPUs (AMD EPYC, Intel Xeon).", "r²SCAN+rVV10 elastic constants in VASP, 6 runs (97 to 102 atoms): 1,138 to 1,783 s each on 16 vCPUs (AMD EPYC).", "HSE06 levels in VASP, 4 runs (97 to 102 atoms): 204 to 408 s each on 16 vCPUs (AMD EPYC, Intel Xeon).", "r²SCAN optical spectrum in VASP, 4 runs (97 to 102 atoms): 878 to 2,916 s each on 16 vCPUs (AMD EPYC, Intel Xeon)."]}